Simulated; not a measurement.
{"formula": "K2HgSnTe4", "space_group": "I-42m", "property": "effective masses", "method": {"name": "r²SCAN+rVV10 without spin–orbit coupling or phonons, as the bare bands' conductivity masses, averaged over each edge's carriers at 300 K", "program": "The DFT code and BoltzTraP2 26.3.1", "known_error": "In our tests against HSE06 with spin–orbit coupling, r²SCAN's mean masses were 8% off for the electrons of 12 semiconductors and 13% off for the holes of nine, which were mostly too light."}, "notes": ["A carrier's mass is the harmonic mean over directions.", "The distance to the next band is the least at one k-point, among the states within 0.1 eV of the edge.", "Spin–orbit coupling on its heavy atoms can change the masses markedly.", "Coordinates of k are in the reciprocal axes of the conventional cell.", "The remaining notes are on the crystal's structure and ground state.", "Without spin–orbit coupling, a narrow gap in r²SCAN+rVV10 of a compound of Sb, Te, Hg or Tl can be too wide as well as too narrow.", "With spin–orbit coupling a gap in r²SCAN+rVV10 is usually too narrow, so it needn't be nearer the real one than the gap without."], "values": {"electron_mass_mₑ": 0.26, "electron_masses_by_direction_mₑ": {"in the ab plane": 0.27, "along c": 0.25}, "electron_density_of_states_mass_mₑ": 0.26, "effective_density_of_conduction_states_at_300_K_per_cm3": 3.2e+18, "conduction_bottom_at": "zone-boundary point k = (1, 0, 0)", "distance_to_the_next_conduction_band_eV": 2.25, "hole_mass_mₑ": 0.75, "hole_masses_by_direction_mₑ": {"in the ab plane": 0.63, "along c": 1.2}, "hole_density_of_states_mass_mₑ": 2.0, "effective_density_of_valence_states_at_300_K_per_cm3": 7.1e+19, "valence_top_at": "near k = (0.21, 0.21, 0)", "distance_to_the_next_valence_band_eV": 0.04}, "structure": {"cell": {"a": 8.576, "c": 7.343}, "sites": [["K", "4c", 0, 0.5, 0], ["Hg", "2a", 0, 0, 0], ["Sn", "2b", 0, 0, 0.5], ["Te", "8i", 0.1781, 0.1781, 0.2616]], "relaxed_in": "r²SCAN+rVV10", "starting_structure": "a calculated one from the Materials Project"}, "ground_state": {"method": "r²SCAN+rVV10", "program": "dft", "energy_above_hull_meV_per_atom": 0, "magnetic_order": "none"}, "run_times": {"this_property": ["r²SCAN+rVV10 single point with band energies (8 atoms, 5×5×5 k-mesh, bands at 27 k-points): 23 s on 4 vCPUs (Intel Xeon).", "r²SCAN+rVV10 single point with band energies, 5 runs (8 atoms, 5×5×5 k-mesh): from 10 s (bands at 251 k-points) to 23 s (bands at 320 k-points) on 16 vCPUs, summing to 81 s.", "BoltzTraP2, band interpolation and Boltzmann transport (8 atoms, 5 bands, 634 irreducible k-points): 12 s on 4 vCPUs (Intel Xeon).", "Together these used 24 vCPU-minutes."]}}